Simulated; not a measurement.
{"formula": "Ba2YbTaO6", "space_group": "Fm-3m", "property": "lattice thermal conductivity", "of": {"temperature_K": 300}, "method": {"name": "harmonic phonons by finite displacements in r²SCAN", "program": "The DFT code for the forces and phonopy 4.13 for the interpolation, with our own scripts for the force constants and sums"}, "notes": ["Its magnetic state has less symmetry than its space group, as has any distortion that comes with it, which can split modes, and where it makes two kinds of one named point, the softer is listed.", "The values leave out spin–orbit coupling.", "The remaining notes are on the crystal's structure and ground state.", "r²SCAN binds trivalent Yb too weakly, by about 0.6 eV for each Yb atom beyond its usual error, and divalent YbCl₂ by 0.4, in our tests against measurement. It also puts Yb's filled 4f levels too high, which narrows the gap of a compound of divalent Yb or closes it.", "Beside the open 4f shell of trivalent Ce, Eu or Yb, the gap in r²SCAN usually opens at the 4f levels, and was 4 to 8 times too narrow in our tests on five oxides.", "With spin–orbit coupling a gap in r²SCAN is usually too narrow, so it needn't be nearer the real one than the gap without.", "r²SCAN can choose the wrong magnetic order, or give one to a crystal that really has none."], "caution": "Some of these results are doubtful; see the notes after them.", "structure": {"cell": {"a": 8.399}, "sites": [["Ba", "8c", 0.25, 0.25, 0.25], ["Yb", "4a", 0, 0, 0], ["Ta", "4b", 0.5, 0.5, 0.5], ["O", "24e", 0.2626, 0, 0]], "relaxed_in": "r²SCAN", "starting_structure": "a measured one from the Crystallography Open Database"}, "values": {"conductivity_W_per_m_K": null}, "ground_state": {"method": "r²SCAN", "program": "dft", "energy_above_hull_meV_per_atom": 0, "magnetic_order": "ferromagnetic", "kind_of_order_is_decided_in_this_method": false}, "notes_on_the_results": {"notes": ["No conductivity was calculated, since the Boltzmann equation needs every phonon to be real.", "Harmonic force constants are symmetric, but those from this crystal's frozen waves depart from that by up to 1 eV/Å², where under 0.01 is usual. So the waves' forces are unsound, perhaps because the electrons didn't keep one state as the atoms moved, and they don't show whether the crystal would distort. None of the spectrum's numbers counts as a value.", "There are imaginary modes at 2 of the 4 wavevectors that were calculated. The lowest calculated mode is 338i cm⁻¹ at L. It has 89% of its kinetic energy on O. O moves furthest.", "The remaining notes are on the crystal's structure and ground state.", "A distortion to a lower symmetry strains the crystal by up to 0.2%, which is averaged out in the structure that is given."], "on_the_method": {"known_error": "This calculation's forces are unsound, so the errors that the method had in our tests don't apply to it."}}, "run_times": {"this_property": ["r²SCAN single point, 23 runs (spin-polarised): from 30 s (10 atoms, 8×8×8 k-mesh) to 17 min (20 atoms, 256 k-points) on 16 vCPUs (AMD EPYC), summing to 3.5 h.", "r²SCAN single point, 12 runs (20 atoms, 256 k-points, spin-polarised): 6.8 to 11 min each on 32 vCPUs (AMD EPYC), summing to 1.9 h.", "r²SCAN single point, with its SCF unconverged, 14 runs (20 atoms, 256 k-points, spin-polarised): 14 to 32 min each on 16 vCPUs (AMD EPYC), summing to 5.1 h.", "PBEsol+U single point, 5 runs (10 atoms, spin-polarised): from 8 s (50 k-points, light settings) to 38 s (4×4×4 k-mesh) on 4 vCPUs (AMD EPYC), summing to 88 s.", "PBEsol+U search for the lowest filling of the orbitals, 2 runs (10 atoms, 16 k-points, spin-polarised, light settings): 6 to 21 s each on 4 vCPUs (AMD EPYC).", "PBEsol+U relaxation (10 atoms, 4×4×4 k-mesh, spin-polarised, 8 steps): 98 s on 4 vCPUs (AMD EPYC).", "PBEsol+U relaxation (10 atoms, 7×7×7 k-mesh, spin-polarised, 2 steps): 15 s on 16 vCPUs (AMD EPYC).", "PBEsol+U single point with band energies, 2 runs (10 atoms, 7×7×7 k-mesh, spin-polarised): 46 s (bands at 24 k-points) and 61 s (bands at 61 k-points) on 4 vCPUs (AMD EPYC).", "PBEsol+U DFPT permittivity and Born charges with their ground state (10 atoms, 5×5×5 k-mesh, 6×6×6 k-mesh for the field's response in a reduced basis, 10×10×10 k-mesh for the sum of the electric susceptibility, spin-polarised): 82 s on 16 vCPUs (AMD EPYC).", "phonopy, phonon spectrum and thermal properties from given force constants (10 atoms): 2 s on 4 vCPUs (AMD EPYC).", "phonopy, phonon density of states from given force constants (10 atoms): 2 s on 4 vCPUs (AMD EPYC).", "Together these used 199 vCPU-hours."]}}